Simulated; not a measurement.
{"formula": "RbK2AsO4", "space_group": "I-42m", "property": "orbital make-up of the electronic states", "method": {"name": "r²SCAN, with Löwdin's projections of the states", "program": "our DFT code", "known_error": "In our tests on 61 crystals, our DFT code and VASP agreed within 0.05 eV on a centre and 1 point on a share nine times in ten, but another choice of orbitals often changes a share by 10 to 60% of itself, and typically moves a centre by 0.1 eV, or by 0.3 for an early metal's d and 0.7 for a metal's p."}, "notes": ["Our DFT code projects the states on free atoms' orbitals, made orthogonal by Löwdin's method, and our own script averages over energy, so counts and shares are approximate.", "A shell's centre is the mean energy of the middle 80% of its filled states, over all its element's atoms, and its marks are the means around their 10% and 90% points. Its count includes its share of the bonds, so a formally empty shell has one too.", "What a shell has below the lowest energy that is counted, as in the 2s bands of N, O and F, is left out, so its count can be short.", "Energies are from the valence-band top, and states are counted down to −12 eV, or −17 for Rb 4p, K 3p and As 4s. A shell may have gaps between its marks, so its centre is a mean and needn't be a level. Weight in a distant band can pull a mark far out, and the centre too.", "The shares of the highest filled and the lowest empty state are means over any states that are degenerate with them. Those within 0.3 eV can differ, since a flatter band nearby can outweigh that state.", "These states are calculated without spin–orbit coupling, which would split Rb 4p.", "The remaining notes are on the crystal's structure and ground state.", "The gap in r²SCAN is typically 20 to 30% too narrow, by our tests."], "caution": "Some of these results are doubtful; see the notes after them.", "structure": {"cell": {"a": 6.432, "c": 7.44}, "sites": [["Rb", "2a", 0, 0, 0], ["K", "4d", 0, 0.5, 0.25], ["As", "2b", 0, 0, 0.5], ["O", "8i", 0.1542, 0.1542, 0.3708]], "relaxed_in": "r²SCAN", "starting_structure": "a calculated one, made by putting other elements into a structure from the Materials Project or the Crystallography Open Database and relaxing it with the learned potential PET-OMat"}, "values": {"filled_shells": {"Rb 4p": {"electrons_per_atom": 6.0, "centre_eV": -9.68, "lower_mark_eV": -9.8, "upper_mark_eV": -9.5}, "K 3p": {"electrons_per_atom": 6.0, "centre_eV": -11.61, "lower_mark_eV": -11.9, "upper_mark_eV": -11.5}, "As 4s": {"electrons_per_atom": 0.5, "centre_eV": -7.09, "lower_mark_eV": -7.4, "upper_mark_eV": -7.0}, "As 4p": {"electrons_per_atom": 1.2, "centre_eV": -3.62, "lower_mark_eV": -3.8, "upper_mark_eV": -3.1}, "O 2p": {"electrons_per_atom": 5.1, "centre_eV": -1.39, "lower_mark_eV": -4.3, "upper_mark_eV": -0.1}}, "shares_within_0.3_eV_of_the_valence_band_top_percent": {"O 2p": 97, "the rest": 3}, "shares_within_0.3_eV_of_the_conduction_band_bottom_percent": {"O 2p": 7, "As 4s": 3, "the rest": 90}, "shares_of_the_highest_filled_state_percent": {"O 2p": 97, "the rest": 3}, "shares_of_the_lowest_empty_state_percent": {"O 2p": 5, "As 4s": 2, "the rest": 93}}, "ground_state": {"method": "r²SCAN", "program": "our DFT code", "energy_above_hull_meV_per_atom": 36, "magnetic_order": "none"}, "notes_on_the_results": {"notes": ["The highest energy at which Rb 4p holds most of the states is −9.53 eV, and the next band begins 2.30 eV above that. The highest energy at which K 3p holds most of the states is −11.43 eV, and the next band begins 1.65 eV above that.", "The rest of the states lies in shells that aren't named, such as most elements' outer s, or in no orbital, as between the atoms. At the conduction-band bottom it is so large that the named shells are a poor description. Most metals' empty p shells aren't projected on, so their neighbours' counts and shares take in part of that weight.", "The remaining notes are on the crystal's structure and ground state.", "The crystal's relaxation moved far from the starting structure."]}, "run_times": {"this_property": ["Our DFT code, r²SCAN single point with density of states (8 atoms, 6×6×6 k-mesh, 12×12×12 k-mesh for the density of states): 19 s on 16 vCPUs (Intel Xeon)."]}}